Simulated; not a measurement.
{"formula": "Ru2CrGe", "space_group": "Fm-3m", "property": "electronic permittivity and Born charges", "method": {"name": "HSE06 perturbation theory, with the ions held, on the structure from r²SCAN, in its magnetic order and averaged over that order's domains", "program": "dft", "known_error": "In our tests of HSE06 on 15 magnetic insulators, beside four in which it gave no value or didn't finish, the electronic permittivity was typically 6% from the measured one, and no crystal's mean error was much over 10%, except in two compounds of Eu, whose values were 20 and 51% too high."}, "notes": ["The indices and the reflectance, at normal incidence, hold well below the gap and above the vibrations, and the polarisability is by Clausius and Mossotti's relation.", "The structure's stability wasn't tested in HSE06.", "The remaining notes are on the crystal's structure and ground state.", "r²SCAN can choose the wrong magnetic order, or give one to a crystal that really has none."], "caution": "Some of these results are doubtful; see the notes after them.", "structure": {"cell": {"a": 5.964}, "sites": [["Ru", "8c", 0.25, 0.25, 0.25], ["Cr", "4a", 0, 0, 0], ["Ge", "4b", 0.5, 0.5, 0.5]], "relaxed_in": "r²SCAN", "starting_structure": "a calculated one from the Materials Project"}, "values": {"electronic_permittivity": 27.4, "refractive_index": 5.23, "principal_refractive_indices": [5.231, 5.231, 5.231], "birefringence": 0.0, "reflectance_below_the_gap": 0.461, "electronic_polarisability_Å3_per_formula_unit": 11.4, "electronic_permittivity_tensor": [[27.4, 0, 0], [0, 27.4, 0], [0, 0, 27.4]], "born_charges_e": [{"site": "Ru", "mean": -5.36}, {"site": "Cr", "mean": 5.65}, {"site": "Ge", "mean": 5.07}]}, "ground_state": {"method": "r²SCAN", "program": "dft", "energy_above_hull_meV_per_atom": 0, "magnetic_order": "antiferromagnetic"}, "notes_on_the_results": {"notes": ["Those differ slightly, which adds to the error of any difference between the runs, and can by itself fail a check.", "The field's first k-mesh was too coarse, so HSE06's response is from a finer one.", "Where the gap without exact exchange is narrow or closed, as it is here, HSE06's electronic permittivity can be far off.", "The remaining notes are on the crystal's structure and ground state.", "Calculated moments can open a gap as narrow as this crystal's in one that is really a metal, as r²SCAN's do in TaSe₂, though a real gap may also be wider."]}, "run_times": {"this_property": ["HSE06 single point (16 atoms, 36 k-points, spin-polarised): 58 s on 16 vCPUs (AMD EPYC).", "HSE06 DFPT permittivity and Born charges with their ground state (16 atoms, 36 k-points, 144-point k-mesh for the field's response in a reduced basis, 2×2×2 k-mesh for the exact exchange in that response, spin-polarised): 64 min on 32 vCPUs (AMD EPYC).", "HSE06 DFPT permittivity and Born charges with their ground state (16 atoms, 147 k-points, further k-points of its own for the field's response, spin-polarised): 47 min on 32 vCPUs (AMD EPYC).", "Together these used 59 vCPU-hours."]}}